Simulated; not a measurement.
{"material": "amorphous La₀.₈Si₀.₂O₁.₆ on monolayer WS₂", "family": "amorphous insulators on monolayer channels", "design": {"channel": "WS2", "host": "La", "guest": "Si", "share": 0.2, "nitrogen": 0}, "what": "one periodic stack of amorphous La₀.₈Si₀.₂O₁.₆ and monolayer WS₂, with two interfaces", "formula": "La32W12H8O68S24Si8", "method": "A stack is periodic, with one perfect trigonal prismatic sheet of 12 formula units between the two faces of a film of the insulator. The film was melted and quenched alone by the learned potential PET-MAD, with every mass set to 25 u, and four hydrogens on each face, which extra anions balance (two H₂O in an oxide). Restraints kept it within 21 Å, the anions apart, and each hydrogen on an anion near its face. That potential, with D3's dispersion, laid the sheet on the film and set the stack's height. Then r²SCAN+rVV10 relaxed its atoms for up to about eight steps at Γ, and r²SCAN at one other k-point lined up the sheet and the film's middle by the potentials at their atoms. The insulator's edges are medians over 6 cells of the glass alone, which PET-MAD quenched and r²SCAN relaxed. They are from PBE0 with 1/ε∞ of exact exchange, in one snapshot of PET-MAD's zero-point and 300 K vibrations. The sheet is cut from the 2H crystal, as r²SCAN+rVV10 relaxes that. Its edges are the free sheet's in HSE06, each moved as spin–orbit coupling moves r²SCAN's. The code is our DFT code, but for the crystal, the spin–orbit shifts and the glass's ε∞, which are VASP's.", "check_against_measurements": {"summary": "This method failed its check, against 20 barriers for holes by photoemission on MoS₂ and WS₂ of one or more layers. A change of insulator was 1.31 eV off (root mean square), where 0.5 was allowed and predicting no change gives 1.28. The values were 1.0 eV off, and the worst, one each of TiO₂ and ZnO, 2.5 eV. Three changes of channel on silica were 0.95 eV off, against 0.57. Six conduction edges by internal photoemission were from 0.4 eV too low to 1.4 eV too high. These figures are from before hydrogen was tethered to the anions in the melt. The channel's gap, which the barrier for electrons subtracts, is unchecked, as are the density, the permittivity and the bonds.", "properties": {}}, "caveats": ["The barriers rest on the dipoles of the film's faces, which the potential and the assumed amount of hydrogen set, and the standard errors leave that out. The potential feels no long-range field, and nothing keeps a film unpolarised. So a stack's barriers are for the film's middle, between faces whose own can differ by 2 eV. An insulator that is grown on a sheet may meet it quite differently, and its screening of the sheet's gap isn't included.", "A stack has a gap if r²SCAN gives it over 0.3 eV at its one k-point. The others are averaged in, and the mean is unsound if they are the majority.", "By our own rule, a cell is partly crystallised if its cations' strongest Bragg peak is over half a perfect crystal's. Glassy ones have 0.15 to 0.4 of it, and some lie between.", "The hybrid's gaps of these glasses can miss those of real films by about 2 eV either way. Silica's is 9.9 eV against a measured 8.9 (Afanas'ev and Stesmans, 2000).", "The quick quench leaves defects in some films, such as molecules of water, or silicon with under four anions."], "this_stack": {"electron_barrier_ev": 3.18, "hole_barrier_ev": 0.563, "r2scan_gap_at_one_k_point_ev": 1.233}, "mean_of_all_stacks": {"electron_barrier_ev": 3.402, "hole_barrier_ev": 0.341, "percent_with_a_gap": 100.0}, "partly_crystallised": false, "strongest_bragg_peak_of_the_cations": 0.323, "closest_pair_across_without_hydrogen": {"atoms": "S–O", "angstrom": 2.91}, "hydrogens_on_no_anion": 0, "oxygens_with_two_or_more_hydrogens": 0, "silicons_with_under_four_anions": 0, "quench_ps": 15.0, "structure_from_learned_potential": {"lattice_angstrom": [[10.97, 0.0, 0.0], [-5.485, 9.5, 0.0], [0.0, 0.0, 25.286]], "sites_fractional": [["W", 0.1578, 0.6894, 0.0589], ["S", 0.8269, 0.3562, 0.9978], ["S", 0.8274, 0.3574, 0.1216], ["W", 0.3257, 0.0253, 0.0589], ["S", 0.9922, 0.6907, 0.9973], ["S", 0.9923, 0.6909, 0.1208], ["W", 0.1574, 0.1886, 0.0592], ["S", 0.8255, 0.8575, 0.9968], ["S", 0.8252, 0.8559, 0.1207], ["W", 0.3249, 0.5234, 0.0585], ["S", 0.9916, 0.19, 0.9973], ["S", 0.9917, 0.1896, 0.1207], ["W", 0.4927, 0.8575, 0.0593], ["S", 0.1587, 0.5236, 0.997], ["S", 0.1608, 0.5262, 0.1203], ["W", 0.4931, 0.3561, 0.0591], ["S", 0.1582, 0.0232, 0.9969], ["S", 0.1581, 0.023, 0.1208], ["W", 0.6602, 0.6904, 0.0586], ["S", 0.3238, 0.3541, 0.9982], ["S", 0.3262, 0.3575, 0.1204], ["W", 0.8243, 0.0225, 0.0594], ["S", 0.4926, 0.6917, 0.9972], ["S", 0.4927, 0.6884, 0.1196], ["W", 0.6591, 0.1898, 0.0598], ["S", 0.3253, 0.8568, 0.9981], ["S", 0.3235, 0.8576, 0.1196], ["W", 0.8266, 0.5231, 0.0594], ["S", 0.4934, 0.1903, 0.9974], ["S", 0.4924, 0.1908, 0.1211], ["W", 0.9916, 0.8568, 0.0588], ["S", 0.6599, 0.523, 0.9975], ["S", 0.6594, 0.5238, 0.1207], ["W", 0.9934, 0.3575, 0.0593], ["S", 0.6585, 0.0234, 0.9977], ["S", 0.6576, 0.0228, 0.122], ["O", 0.1746, 0.1691, 0.7517], ["La", 0.3513, 0.7729, 0.5289], ["O", 0.7603, 0.8032, 0.3293], ["O", 0.3646, 0.4384, 0.6838], ["O", 0.014, 0.4814, 0.4228], ["La", 0.724, 0.4162, 0.5299], ["O", 0.7892, 0.6491, 0.7777], ["O", 0.3939, 0.9032, 0.8771], ["La", 0.977, 0.6421, 0.7464], ["La", 0.2683, 0.9913, 0.3776], ["O", 0.9725, 0.4265, 0.7645], ["O", 0.1454, 0.3779, 0.2227], ["Si", 0.704, 0.3725, 0.6526], ["O", 0.1769, 0.4589, 0.8753], ["Si", 0.1051, 0.7054, 0.2964], ["La", 0.5215, 0.3722, 0.4148], ["O", 0.4124, 0.1238, 0.4477], ["O", 0.3316, 0.23, 0.3521], ["O", 0.7026, 0.6388, 0.5533], ["O", 0.3391, 0.9392, 0.5851], ["O", 0.0692, 0.896, 0.7726], ["O", 0.8358, 0.4054, 0.342], ["La", 0.9366, 0.3428, 0.854], ["O", 0.826, 0.5402, 0.6585], ["O", 0.2327, 0.8689, 0.276], ["La", 0.7779, 0.0978, 0.5629], ["O", 0.5402, 0.6008, 0.385], ["La", 0.2826, 0.6022, 0.3938], ["Si", 0.6067, 0.7506, 0.3553], ["O", 0.9663, 0.641, 0.2605], ["La", 0.5933, 0.0649, 0.4412], ["O", 0.2866, 0.0874, 0.8249], ["O", 0.0025, 0.8558, 0.5201], ["O", 0.5801, 0.3584, 0.6128], ["O", 0.9199, 0.8179, 0.875], ["O", 0.6209, 0.7457, 0.827], ["O", 0.5022, 0.3931, 0.4991], ["La", 0.8895, 0.0243, 0.3784], ["O", 0.9554, 0.5805, 0.8728], ["O", 0.2809, 0.4425, 0.3213], ["O", 0.0599, 0.7448, 0.3532], ["La", 0.5448, 0.2152, 0.7976], ["O", 0.6913, 0.742, 0.6588], ["La", 0.2065, 0.3634, 0.5103], ["O", 0.4636, 0.5082, 0.8947], ["O", 0.6375, 0.872, 0.3999], ["La", 0.9795, 0.3277, 0.2892], ["La", 0.2181, 0.5393, 0.7271], ["O", 0.6667, 0.9841, 0.6457], ["O", 0.2985, 0.2959, 0.5853], ["O", 0.2328, 0.352, 0.4151], ["La", 0.3797, 0.8907, 0.6736], ["La", 0.1428, 0.8344, 0.8611], ["O", 0.8768, 0.9922, 0.4804], ["O", 0.7898, 0.3067, 0.6202], ["O", 0.5277, 0.4077, 0.8026], ["O", 0.9587, 0.5919, 0.5436], ["Si", 0.8585, 0.3619, 0.4018], ["O", 0.0547, 0.3316, 0.6718], ["O", 0.589, 0.5382, 0.2623], ["La", 0.1695, 0.2131, 0.662], ["O", 0.0033, 0.1716, 0.8416], ["La", 0.8275, 0.2085, 0.7191], ["La", 0.2564, 0.3133, 0.8411], ["O", 0.0493, 0.9497, 0.4234], ["Si", 0.7613, 0.913, 0.6645], ["O", 0.9923, 0.3024, 0.5462], ["La", 0.6425, 0.7219, 0.4773], ["O", 0.4893, 0.7476, 0.3159], ["O", 0.797, 0.1078, 0.29], ["O", 0.6843, 0.3374, 0.8783], ["O", 0.1452, 0.685, 0.6721], ["O", 0.348, 0.5205, 0.7913], ["O", 0.4873, 0.029, 0.3553], ["O", 0.8419, 0.2051, 0.4012], ["O", 0.3875, 0.6118, 0.475], ["O", 0.1608, 0.1271, 0.5043], ["O", 0.3243, 0.0471, 0.7232], ["La", 0.0074, 0.6956, 0.4531], ["O", 0.4282, 0.7348, 0.7069], ["La", 0.3823, 0.6755, 0.8585], ["La", 0.379, 0.5678, 0.2458], ["O", 0.8191, 0.9733, 0.7234], ["Si", 0.2318, 0.2993, 0.3547], ["O", 0.264, 0.7921, 0.4425], ["O", 0.4371, 0.7977, 0.2205], ["O", 0.6211, 0.1695, 0.527], ["O", 0.1725, 0.6055, 0.3033], ["O", 0.0753, 0.1935, 0.3319], ["O", 0.5891, 0.8922, 0.5138], ["O", 0.2797, 0.5642, 0.5782], ["La", 0.3807, 0.1478, 0.5427], ["La", 0.4763, 0.5248, 0.6084], ["La", 0.8945, 0.7521, 0.6019], ["O", 0.7324, 0.1697, 0.7984], ["O", 0.7226, 0.3355, 0.4376], ["Si", 0.2129, 0.0473, 0.7657], ["La", 0.7111, 0.5858, 0.8645], ["O", 0.8985, 0.9793, 0.6228], ["La", 0.8693, 0.937, 0.8148], ["La", 0.0403, 0.4891, 0.6072], ["La", 0.5667, 0.6086, 0.7474], ["O", 0.1903, 0.7125, 0.7989], ["Si", 0.0232, 0.9875, 0.4845], ["O", 0.7785, 0.6114, 0.4238], ["O", 0.6564, 0.2908, 0.7085], ["La", 0.5651, 0.9816, 0.282], ["La", 0.7986, 0.6069, 0.3236], ["H", 0.1181, 0.3204, 0.1912], ["H", 0.613, 0.5118, 0.2291], ["H", 0.4037, 0.8138, 0.1873], ["H", 0.2153, 0.8887, 0.2405], ["H", 0.9399, 0.5756, 0.9105], ["H", 0.6418, 0.2907, 0.911], ["H", 0.4522, 0.9606, 0.9057], ["H", 0.4384, 0.4923, 0.9314]]}, "structure_after_r2scan": {"lattice_angstrom": [[10.97, 0.0, 0.0], [-5.485, 9.5, 0.0], [0.0, 0.0, 25.286]], "sites_fractional": [["W", 0.102, 0.6657, 0.0601], ["S", 0.7725, 0.3343, 0.999], ["S", 0.7712, 0.3327, 0.1229], ["W", 0.2696, 0.0009, 0.0595], ["S", 0.936, 0.6668, 0.9982], ["S", 0.9375, 0.6682, 0.1227], ["W", 0.1032, 0.166, 0.0591], ["S", 0.7713, 0.8344, 0.9968], ["S", 0.7694, 0.8329, 0.1216], ["W", 0.2691, 0.4993, 0.0582], ["S", 0.9366, 0.1674, 0.9973], ["S", 0.9378, 0.1661, 0.1219], ["W", 0.4365, 0.8339, 0.0595], ["S", 0.1019, 0.4998, 0.997], ["S", 0.1053, 0.5013, 0.1217], ["W", 0.438, 0.3334, 0.0587], ["S", 0.1028, 0.9991, 0.9969], ["S", 0.1033, 0.0006, 0.1217], ["W", 0.6048, 0.6669, 0.0587], ["S", 0.2692, 0.3316, 0.9968], ["S", 0.2718, 0.3338, 0.1201], ["W", 0.7704, 0.0002, 0.0596], ["S", 0.4371, 0.6686, 0.9969], ["S", 0.4365, 0.6643, 0.1198], ["W", 0.6042, 0.1668, 0.06], ["S", 0.2673, 0.8324, 0.9983], ["S", 0.269, 0.834, 0.1213], ["W", 0.772, 0.5003, 0.0611], ["S", 0.4378, 0.1662, 0.997], ["S", 0.437, 0.1676, 0.1215], ["W", 0.9367, 0.8339, 0.0596], ["S", 0.6086, 0.5003, 0.9979], ["S", 0.6028, 0.5001, 0.1215], ["W", 0.9383, 0.3338, 0.0604], ["S", 0.6039, 0.0007, 0.9976], ["S", 0.6036, 0.9999, 0.1217], ["O", 0.2061, 0.1669, 0.7509], ["La", 0.3757, 0.7809, 0.5274], ["O", 0.7859, 0.8377, 0.3267], ["O", 0.3839, 0.4424, 0.6851], ["O", 0.0278, 0.4964, 0.4172], ["La", 0.745, 0.4257, 0.5276], ["O", 0.8096, 0.6593, 0.7799], ["O", 0.3905, 0.8812, 0.8929], ["La", 0.9908, 0.6439, 0.7449], ["La", 0.2902, 0.9999, 0.3817], ["O", 0.9838, 0.4288, 0.7643], ["O", 0.1662, 0.3976, 0.2219], ["Si", 0.725, 0.375, 0.6509], ["O", 0.1935, 0.4531, 0.8817], ["Si", 0.1273, 0.7248, 0.2949], ["La", 0.5454, 0.3782, 0.4087], ["O", 0.4397, 0.1352, 0.4489], ["O", 0.3343, 0.232, 0.3543], ["O", 0.7166, 0.6364, 0.5541], ["O", 0.3604, 0.9469, 0.5842], ["O", 0.0935, 0.8948, 0.7752], ["O", 0.8417, 0.4304, 0.3385], ["La", 0.9532, 0.3433, 0.8517], ["O", 0.8445, 0.5433, 0.6578], ["O", 0.2582, 0.8899, 0.2752], ["La", 0.803, 0.1047, 0.5632], ["O", 0.5738, 0.6192, 0.38], ["La", 0.2845, 0.6049, 0.3938], ["Si", 0.6322, 0.775, 0.3552], ["O", 0.9908, 0.669, 0.2581], ["La", 0.6207, 0.0774, 0.4402], ["O", 0.3086, 0.0873, 0.8289], ["O", 0.9824, 0.8563, 0.5166], ["O", 0.6019, 0.3596, 0.6101], ["O", 0.9369, 0.8196, 0.8788], ["O", 0.6358, 0.7446, 0.83], ["O", 0.5266, 0.4157, 0.4914], ["La", 0.9231, 0.049, 0.3815], ["O", 0.9697, 0.576, 0.8768], ["O", 0.3079, 0.4569, 0.3249], ["O", 0.0829, 0.7606, 0.3525], ["La", 0.5654, 0.2218, 0.7946], ["O", 0.7122, 0.7462, 0.6595], ["La", 0.2267, 0.3634, 0.5092], ["O", 0.4726, 0.5031, 0.8992], ["O", 0.6672, 0.8876, 0.4035], ["La", 0.9786, 0.3415, 0.2849], ["La", 0.2337, 0.5423, 0.7279], ["O", 0.6879, 0.9882, 0.6468], ["O", 0.3239, 0.3044, 0.5853], ["O", 0.2015, 0.3343, 0.4124], ["La", 0.4036, 0.8929, 0.6737], ["La", 0.1543, 0.8259, 0.8625], ["O", 0.9203, 0.0477, 0.4781], ["O", 0.8131, 0.3093, 0.6204], ["O", 0.5475, 0.4151, 0.8041], ["O", 0.9792, 0.602, 0.5422], ["Si", 0.873, 0.3793, 0.3953], ["O", 0.0729, 0.3354, 0.673], ["O", 0.6072, 0.5597, 0.261], ["La", 0.1907, 0.2204, 0.662], ["O", 0.0214, 0.174, 0.8379], ["La", 0.8447, 0.2085, 0.7179], ["La", 0.2743, 0.3096, 0.8403], ["O", 0.067, 0.9622, 0.4236], ["Si", 0.7833, 0.9173, 0.6649], ["O", 0.0201, 0.3123, 0.5478], ["La", 0.6525, 0.7104, 0.4759], ["O", 0.5116, 0.7735, 0.3176], ["O", 0.7918, 0.152, 0.2606], ["O", 0.7, 0.3376, 0.8798], ["O", 0.1668, 0.6925, 0.6734], ["O", 0.3586, 0.515, 0.7926], ["O", 0.5125, 0.0512, 0.3554], ["O", 0.8615, 0.2263, 0.3839], ["O", 0.3964, 0.6101, 0.4706], ["O", 0.1886, 0.1242, 0.5077], ["O", 0.3571, 0.0409, 0.7305], ["La", 0.0246, 0.7089, 0.4532], ["O", 0.4504, 0.7369, 0.7089], ["La", 0.3932, 0.6712, 0.8591], ["La", 0.3955, 0.5884, 0.2515], ["O", 0.8406, 0.9762, 0.724], ["Si", 0.2349, 0.3027, 0.3526], ["O", 0.2815, 0.8024, 0.4421], ["O", 0.4402, 0.8094, 0.2165], ["O", 0.6503, 0.1774, 0.5255], ["O", 0.1948, 0.6242, 0.2991], ["O", 0.0875, 0.205, 0.3205], ["O", 0.613, 0.8897, 0.5153], ["O", 0.3039, 0.5744, 0.5774], ["La", 0.4094, 0.1582, 0.544], ["La", 0.4956, 0.5336, 0.6094], ["La", 0.9109, 0.7561, 0.6013], ["O", 0.7467, 0.1697, 0.7981], ["O", 0.7426, 0.3415, 0.4357], ["Si", 0.2396, 0.0448, 0.7688], ["La", 0.7217, 0.5856, 0.8653], ["O", 0.9207, 0.9844, 0.6236], ["La", 0.8881, 0.9353, 0.8145], ["La", 0.0619, 0.496, 0.6065], ["La", 0.582, 0.6135, 0.748], ["O", 0.2063, 0.7018, 0.8028], ["Si", 0.0414, 0.0033, 0.4846], ["O", 0.8, 0.6199, 0.4216], ["O", 0.6731, 0.2938, 0.7069], ["La", 0.57, 0.001, 0.2777], ["La", 0.82, 0.6373, 0.3223], ["H", 0.1622, 0.3087, 0.2158], ["H", 0.6337, 0.5357, 0.2278], ["H", 0.3621, 0.8119, 0.2001], ["H", 0.2203, 0.9294, 0.2506], ["H", 0.9323, 0.5541, 0.9122], ["H", 0.6402, 0.2807, 0.9082], ["H", 0.473, 0.9638, 0.9055], ["H", 0.4165, 0.4784, 0.9308]]}, "definitions": "The barrier for holes is the channel's valence edge less the insulator's, and that for electrons is the insulator's conduction edge less the channel's. By our own rule, the glass's valence edge passes over one filled level for every 20 anions, which in oxides usually puts it 0.2 to 0.7 eV under the highest, and with nitrogen can put it further. Its conduction edge passes over up to as many empty levels that are spread over fewer than ten atoms.", "run_times": ["r²SCAN and HSE06 on the channel in our DFT code, 2 runs (3 to 12 atoms): 22 to 28 s each on 16 vCPUs (AMD EPYC, Intel Xeon).", "melt, quench and vibrations of the glass with PET-MAD, 6 runs (91 atoms): 763 to 1,144 s each on 4 vCPUs (Intel Xeon).", "r²SCAN relaxation of the glass in our DFT code, 6 runs (91 atoms): 180 to 575 s each on 16 vCPUs (AMD EPYC, Intel Xeon).", "levels of the glass in our DFT code, once with HSE06 and twice with dielectric-dependent PBE0, 6 runs (91 atoms): 192 to 446 s each on 16 vCPUs (AMD EPYC, Intel Xeon).", "melt and quench of the film with PET-MAD, 16 runs (116 atoms): 871 to 2,004 s each on 4 vCPUs (AMD EPYC, Intel Xeon).", "relaxation of the sheet on the film with PET-MAD and D3, 16 runs (152 atoms): 375 to 626 s each on 4 vCPUs (AMD EPYC).", "r²SCAN+rVV10 relaxation of the stack in our DFT code, 16 runs (152 atoms): 110 to 312 s each on 16 vCPUs (AMD EPYC, Intel Xeon)."]}